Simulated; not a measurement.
{"formula": "SrCl2", "space_group": "Fm-3m", "property": "the elastic constants, and the bulk, shear and Young's moduli", "method": {"name": "small strains, starting from the crystal as relaxed in LDA", "program": "our DFT code", "run_in": "LDA", "as_run": ["Our DFT code strained the relaxed crystal, in LDA."], "in_general": "The cell is strained slightly along each independent direction, its atoms are relaxed, and the elastic constants are read from the stresses, in the ground state's own method and magnetic order. The moduli are Hill's means for a dense polycrystal at 0 K. They say how a perfect crystal gives at first, and nothing of when it yields or breaks. Our DFT code, VASP or ABINIT gives the forces and stresses, and our own scripts fit the constants to them. Outside our DFT code they also relax the atoms, and they correct VASP's stress for its cutoff."}, "notes": ["Our DFT code strained the relaxed crystal, in LDA."], "values": {"bulk_modulus_in_GPa": 44, "shear_modulus_in_GPa": 17, "Young's_modulus_in_GPa": 45}, "structure": {"cell": {"a": 6.801}, "sites": [["Sr", "4a", 0, 0, 0], ["Cl", "8c", 0.25, 0.25, 0.25]], "relaxed_in": "LDA", "starting_structure": "a measured one from the Crystallography Open Database"}, "notes_on_the_results": {"notes": ["Elastic constants in GPa (atoms relaxed under strains of about 1%): C₁₁ = 81.9, C₁₂ = 25.2, C₄₄ = 11.7.", "A polycrystal, by Hill's mean: bulk modulus 44.1 GPa, shear modulus 16.8 GPa, Young's modulus 44.8 GPa, Poisson's ratio 0.33."]}, "run_times": {"this_calculation": ["Our DFT code, LDA relaxation in a fixed cell for the elastic constants, 2 runs (3 atoms, 6×6×6 k-mesh, 3 steps): 3 to 7 s each on 4 vCPUs (Intel Xeon)."]}}